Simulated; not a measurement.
{"formula": "LiMnBr4", "space_group": "P2/m", "property": "orbital make-up of the electronic states", "method": {"name": "r²SCAN+U+rVV10 (U = 1.7 eV on Mn), with Löwdin's projections of the states", "program": "our DFT code", "known_error": "In our tests on eleven compounds of Cr to Ni, VASP's U, which acts on other orbitals than our DFT code's, gave the d states 1 to 9 points more of the valence edge, in one made the lowest empty state another band's, and moved the d states' centre up by up to 0.4 eV and the anion's p down by up to 0.6 in the five where those were compared, while another choice of orbitals often changes a share by 10 to 60% of itself."}, "notes": ["Our DFT code projects the states on free atoms' orbitals, made orthogonal by Löwdin's method, and our own script averages over energy, so counts and shares are approximate.", "A shell's centre is the mean energy of the middle 80% of its filled states, over all its element's atoms, and its marks are the means around their 10% and 90% points. Its count includes its share of the bonds, so a formally empty shell has one too.", "Energies are from the Fermi level, and states are counted down to −12 eV, or −17 for Br 4p. A shell may have gaps between its marks, so its centre is a mean and needn't be a level. Weight in a distant band can pull a mark far out, and the centre too.", "The U lowers the filled states of the shell that it acts on and raises the empty ones, so these figures depend on its size.", "Densities of states are of both spins, and are converged to about 5%, except beside narrow peaks and in dips. Those at the Fermi level are averaged over about 0.1 eV, so beside a steep edge they take in its tail.", "The rest of the states lies in shells that aren't named, such as most elements' outer s, or in no orbital, as between the atoms. Most metals' empty p shells aren't projected on, so their neighbours' counts and shares take in part of that weight.", "These states are calculated without spin–orbit coupling, which would split Br 4p.", "The remaining notes are on the crystal's structure and ground state.", "r²SCAN+U+rVV10 can choose the wrong magnetic order, or give one to a crystal that really has none."], "caution": "The crystal's structure or ground state is in some doubt; see the notes after the results.", "structure": {"cell": {"a": 6.436, "b": 3.809, "c": 6.139, "beta": 88.48}, "sites": [["Li", "1a", 0, 0, 0], ["Mn", "1e", 0.5, 0.5, 0], ["Br", "2m", 0.338, 0, 0.7581], ["Br", "2n", 0.1848, 0.5, 0.2382]], "relaxed_in": "r²SCAN+U+rVV10 (U = 1.7 eV on Mn)", "starting_structure": "a calculated one from the Alexandria database"}, "values": {"filled_shells": {"Mn 3d": {"electrons_per_atom": 5.1, "centre_eV": -3.95, "lower_mark_eV": -4.6, "upper_mark_eV": -1.8}, "Br 4p": {"electrons_per_atom": 5.5, "centre_eV": -2.0, "lower_mark_eV": -3.9, "upper_mark_eV": -0.6}}, "states_at_the_fermi_level_per_eV_per_atom": 0.16, "mean_states_per_eV_per_atom_in_ranges_from_the_fermi_level": {"−1.5 to 0 eV": 0.94, "−0.3 to 0 eV": 0.38, "0 to 0.3 eV": 0.13, "0 to 1.5 eV": 0.11}, "shares_at_the_fermi_level_percent": {"Br 4p": 79, "Mn 3d": 20, "the rest": 1}, "states_at_the_fermi_level_per_eV_per_atom_of_its_element": {"Mn 3d": 0.19, "Br 4p": 0.19}}, "ground_state": {"method": "r²SCAN+U+rVV10", "program": "our DFT code", "energy_above_hull_meV_per_atom": 48, "magnetic_order": "ferromagnetic"}, "notes_on_the_results": {"notes": ["Within 1.5 eV of the Fermi level the density of states, per eV and atom and averaged over about 0.1 eV, is highest (1.66) at −0.70 eV. It stays above half of that from −2.63 to −0.48 eV, which reaches beyond those 1.5 eV. Within 1.5 eV of the Fermi level it is lowest (0.000) at the upper end of that range.", "The remaining notes are on the crystal's structure and ground state.", "Another structure of this formula, one built by analogy with a form of LiMnCl₄, in space group P-1, lies 9 meV per atom below the crystal.", "The electrons with a U may settle in several states, and this is the lowest that a search found in this cell.", "The crystal comes out as a metal with its U, which suits insulators: a U favours moments, and an order of charges or orbitals that would open a gap can be missed."]}, "run_times": {"this_property": ["Our DFT code, r²SCAN+U+rVV10 single point with density of states (6 atoms, 324 k-points, 1,870-point k-mesh for the density of states, spin-polarised): 47 s on 16 vCPUs (Intel Xeon)."]}}